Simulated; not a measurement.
{"material": "amorphous Ti₅₇La₂₈Bi₉Pb₆ oxide", "family": "optical oxide films and glasses", "design": {"base": "Ti", "second": "La", "second_percent": 28, "third": "Pb", "third_percent": 6, "fourth": "Bi", "fourth_percent": 9}, "nominal_atomic_percent": {"Bi": 3.27, "La": 10.16, "O": 63.7, "Pb": 2.18, "Ti": 20.69}, "method": "One cell of this glass, which learned potentials quenched from the melt and DFT then relaxed. One cell's values scatter about the glass's. Springs kept the hot anions from pairing. So fast a quench leaves more disorder than a real glass has, and the composition may really crystallise or unmix. VASP then calculated the cells in r²SCAN+rVV10 at one k-point, without spin. A cell counts as relaxed if no force is over 0.15 eV/Å. A learned potential proposes how the ions follow a strain or a field, and directions in which it slides are pinned. That can leave one cell's modulus a fifth too high. The moduli are Voigt's averages, an upper bound. Neighbours are counted within 1.32 times the cation's usual distance to its three nearest anions, and their means are over the cations. The mean bond length averages each kind of bond's median. The formation energy is from the elements' crystals and molecules, whose runs had their own cutoff and k-meshes, with no correction. The electrons' responses are plain r²SCAN's. The spectrum is of independent electrons on a finer mesh, with the empty bands raised by HSE06's shift. Tauc's line is fitted where α is 30,000 to 200,000 per cm, and no gap is given where it ends well below the cells' lowest transitions. The index is at 633 nm, from ε∞ in a finite field, with that spectrum's dispersion.", "check_against_measurements": {"summary": "Against measurements on dense films and bulk glasses of oxides and oxynitrides, this method's mean error, and its root-mean-square error in a change, were: density 1% low and 5% (45 cases); Young's modulus 18% low and 21% (29 cases); index 1% high and 3% (34 cases); dielectric constant κ 3% low and 37% (76 cases); Tauc gap 13% low and 23% (31 cases, and 1 with no value). Over amorphous materials of all sorts, they were 1% high and 2% for 50 bond lengths, and 1% high and 13% for 53 coordination numbers. No formation energy or thermal conductivity was compared.", "properties": {"density": {"bar": "met", "least_change_taken_as_resolved": "12%"}, "Young's modulus": {"bar": "missed, with an error in a change of 21% (23% among films), against a bar of 11% and 64% for predicting no change", "least_change_taken_as_resolved": "26%"}, "refractive index": {"bar": "missed, with an error in a change of 4.1% among films, against a bar of 3.5% and 19% for predicting no change", "least_change_taken_as_resolved": "7%"}, "dielectric constant κ": {"bar": "missed, with an error in a change of 37% (45% among films), against a bar of 15% and 90% for predicting no change", "least_change_taken_as_resolved": "57%"}, "Tauc gap": {"bar": "missed, with an error in a change of 23%, against a bar of 9% and 39% for predicting no change", "least_change_taken_as_resolved": "26%"}, "mean bond length": {"bar": "missed, with an error in a change of 2.7% among films, against a bar of 2% and 22% for predicting no change", "least_change_taken_as_resolved": "4%"}, "mean coordination number": {"bar": "missed, with an error in a change of 13% (15% among films), against a bar of 10% and 69% for predicting no change", "least_change_taken_as_resolved": "17%"}}}, "atoms_in_the_cell": {"Bi": 3, "La": 11, "O": 65, "Pb": 2, "Ti": 21}, "density_g_per_cm3": 5.526, "mean_coordination": 6.27, "mean_bond_length_angstrom": 2.237, "formation_energy_ev_per_atom": -3.278, "static_dielectric_constant": 26.612, "refractive_index": 2.254, "tauc_gap_ev": 4.036, "electronic_dielectric_constant": 4.828, "hse06_gap_between_levels_at_gamma_ev": 3.743, "failures": ["It gave no elastic constants. They came out unstable, which this method's noise can cause."], "structure_from_the_learned_potential": {"cubic_cell_side_angstrom": 11.16, "positions_angstrom": {"Bi": [[5.301, 5.524, 8.298], [3.956, 3.427, 11.072], [5.699, 2.005, 7.926]], "La": [[1.421, 8.361, 3.656], [2.043, 7.634, 7.27], [6.82, 7.362, 11.114], [3.345, 2.701, 4.002], [8.019, 3.978, 5.481], [2.296, 2.518, 7.784], [0.395, 2.389, 0.515], [10.224, 6.024, 1.578], [8.94, 4.833, 9.159], [3.869, 10.503, 5.696], [2.929, 7.892, 10.992]], "O": [[10.289, 11.059, 4.81], [3.821, 0.97, 9.143], [6.722, 4.101, 7.493], [1.137, 0.926, 9.539], [4.342, 3.585, 8.839], [6.254, 2.297, 1.362], [2.384, 6.801, 2.074], [5.528, 8.74, 4.292], [7.82, 7.161, 2.406], [6.021, 5.156, 1.535], [10.298, 11.035, 10.976], [2.595, 1.537, 1.609], [7.13, 9.33, 9.255], [10.842, 1.084, 7.193], [1.067, 10.215, 1.884], [2.112, 0.188, 7.289], [1.973, 3.624, 10.139], [3.667, 9.437, 8.034], [1.96, 0.864, 4.811], [3.313, 9.743, 2.993], [11.086, 1.643, 2.742], [0.386, 8.122, 0.211], [2.847, 10.299, 10.972], [0.903, 4.563, 7.692], [10.201, 4.971, 4.323], [1.099, 3.628, 5.07], [7.53, 0.231, 0.043], [9.943, 9.842, 8.714], [4.199, 2.046, 6.405], [8.348, 5.297, 0.345], [9.551, 5.15, 6.833], [10.316, 8.222, 2.57], [9.468, 2.458, 4.441], [1.328, 9.089, 9.075], [2.384, 6.394, 9.28], [4.142, 5.791, 6.439], [4.838, 0.725, 4.017], [4.001, 5.576, 0.068], [4.886, 7.787, 1.51], [7.206, 1.619, 6.028], [7.986, 4.451, 2.919], [6.99, 6.15, 5.027], [8.503, 0.664, 8.952], [9.111, 8.634, 10.981], [10.06, 2.401, 9.699], [5.854, 10.579, 7.182], [1.219, 9.493, 5.73], [8.976, 2.568, 1.001], [4.987, 8.004, 9.762], [3.335, 8.015, 5.306], [7.39, 6.402, 9.085], [4.898, 10.924, 1.443], [0.7, 6.701, 5.571], [0.289, 4.131, 2.131], [5.841, 7.783, 6.942], [5.833, 3.29, 4.221], [10.935, 5.031, 10.679], [7.307, 3.19, 10.23], [10.894, 6.869, 8.747], [7.584, 0.902, 3.233], [9.386, 10.484, 2.263], [6.945, 9.651, 2.092], [8.371, 8.956, 4.695], [4.858, 6.09, 3.648], [3.378, 4.112, 2.195]], "Pb": [[8.204, 7.437, 6.493], [8.167, 10.826, 6.679]], "Ti": [[1.093, 5.174, 9.429], [9.627, 0.847, 3.462], [5.497, 9.028, 8.259], [0.741, 0.071, 5.843], [2.63, 10.818, 9.07], [8.51, 10.127, 10.033], [10.57, 0.676, 8.908], [2.909, 10.963, 1.519], [4.87, 7.043, 5.303], [7.465, 3.862, 1.206], [6.321, 1.621, 4.408], [10.7, 9.705, 1.117], [3.918, 5.804, 1.97], [10.992, 3.373, 3.726], [8.411, 1.854, 10.541], [0.046, 5.119, 5.951], [6.565, 0.509, 1.59], [8.51, 8.897, 2.988], [10.893, 8.412, 9.621], [5.144, 9.201, 2.62], [6.764, 5.859, 3.144]]}}, "structure_relaxed_by_dft": {"cubic_cell_side_angstrom": 11.151, "positions_angstrom": {"Bi": [[5.309, 5.493, 8.279], [3.947, 3.373, 11.051], [5.712, 1.968, 7.917]], "La": [[1.423, 8.319, 3.653], [2.049, 7.627, 7.27], [6.835, 7.357, 11.054], [3.376, 2.7, 4.035], [8.003, 3.996, 5.451], [2.295, 2.518, 7.769], [0.384, 2.419, 0.509], [10.15, 5.998, 1.602], [8.958, 4.79, 9.144], [3.855, 10.48, 5.673], [2.926, 7.861, 10.982]], "O": [[10.292, 11.074, 4.827], [3.827, 0.984, 9.151], [6.746, 4.066, 7.485], [1.135, 0.909, 9.533], [4.326, 3.577, 8.81], [6.248, 2.308, 1.343], [2.403, 6.807, 2.066], [5.512, 8.699, 4.279], [7.795, 7.179, 2.398], [6.005, 5.158, 1.543], [10.295, 11.009, 10.964], [2.578, 1.533, 1.527], [7.085, 9.338, 9.274], [10.848, 1.065, 7.205], [1.073, 10.186, 1.854], [2.122, 0.197, 7.282], [1.957, 3.601, 10.121], [3.651, 9.441, 8.03], [1.965, 0.881, 4.807], [3.305, 9.734, 2.991], [11.097, 1.647, 2.749], [0.373, 8.1, 0.197], [2.872, 10.263, 10.949], [0.839, 4.536, 7.708], [10.192, 4.963, 4.337], [1.121, 3.639, 5.091], [7.534, 0.238, 0.071], [9.906, 9.827, 8.703], [4.2, 2.047, 6.379], [8.294, 5.335, 0.284], [9.516, 5.207, 6.824], [10.31, 8.201, 2.576], [9.467, 2.47, 4.43], [1.323, 9.091, 9.061], [2.393, 6.356, 9.265], [4.128, 5.774, 6.455], [4.862, 0.707, 3.993], [4.003, 5.545, 0.071], [4.904, 7.792, 1.483], [7.226, 1.637, 6.038], [7.998, 4.498, 2.885], [6.984, 6.161, 5.037], [8.48, 0.665, 8.958], [9.078, 8.651, 11.011], [10.037, 2.388, 9.692], [5.845, 10.575, 7.15], [1.249, 9.491, 5.723], [8.976, 2.614, 0.998], [4.974, 7.951, 9.722], [3.334, 7.994, 5.305], [7.504, 6.479, 8.931], [4.876, 10.922, 1.43], [0.723, 6.689, 5.567], [0.285, 4.142, 2.152], [5.808, 7.773, 6.95], [5.852, 3.274, 4.212], [10.916, 4.999, 10.685], [7.278, 3.206, 10.224], [10.896, 6.863, 8.739], [7.597, 0.933, 3.218], [9.397, 10.483, 2.281], [6.928, 9.702, 2.136], [8.358, 9.001, 4.7], [4.847, 6.073, 3.654], [3.379, 4.086, 2.201]], "Pb": [[8.241, 7.376, 6.697], [8.197, 10.784, 6.629]], "Ti": [[1.083, 5.157, 9.43], [9.632, 0.853, 3.461], [5.475, 9.029, 8.247], [0.754, 0.074, 5.846], [2.626, 10.823, 9.07], [8.482, 10.135, 10.031], [10.548, 0.669, 8.92], [2.878, 10.942, 1.5], [4.881, 7.036, 5.305], [7.409, 3.893, 1.19], [6.343, 1.604, 4.418], [10.668, 9.683, 1.119], [3.923, 5.773, 1.961], [11.004, 3.365, 3.737], [8.384, 1.866, 10.56], [0.039, 5.121, 5.943], [6.537, 0.499, 1.606], [8.495, 8.898, 3.008], [10.887, 8.409, 9.614], [5.131, 9.199, 2.611], [6.757, 5.889, 3.168]]}}, "run_times": ["melt and quench on the learned potential PET-MAD-S 1.6 (with VASP's single points, to correct its pressure), 6 runs (99 to 102 atoms): 4,873 to 7,603 s each on 4 vCPUs (AMD EPYC, Intel Xeon).", "r²SCAN+rVV10 relaxation in VASP, 6 runs (99 to 102 atoms): 535 to 1,393 s each on 16 vCPUs (AMD EPYC, Intel Xeon).", "r²SCAN response to a field in VASP, 4 runs (99 to 102 atoms): 1,566 to 2,298 s each on 16 vCPUs (AMD EPYC, Intel Xeon).", "r²SCAN response to a field in VASP (again, by damped steps, as the Born charges had missed their sum rule), 3 runs (99 to 102 atoms): 2,344 to 3,514 s each on 16 vCPUs (AMD EPYC, Intel Xeon).", "r²SCAN+rVV10 force constants in VASP, 4 runs (99 to 102 atoms): 1,014 to 1,534 s each on 16 vCPUs (AMD EPYC).", "r²SCAN+rVV10 elastic constants in VASP, 5 runs (99 to 102 atoms): 1,198 to 2,104 s each on 16 vCPUs (AMD EPYC, Intel Xeon).", "HSE06 levels in VASP, 4 runs (99 to 102 atoms): 349 to 848 s each on 16 vCPUs (AMD EPYC, Intel Xeon).", "r²SCAN optical spectrum in VASP, 4 runs (99 to 102 atoms): 609 to 1,315 s each on 16 vCPUs (AMD EPYC).", "r²SCAN+rVV10 elastic constants in VASP, with no result: 4,217 s on 16 vCPUs (AMD EPYC)."]}